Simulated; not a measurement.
{"formula": "Mn4O(PO4)2", "space_group": "P2_1/c", "property": "magnetic ground state among collinear orders", "method": {"name": "r²SCAN+U (U = 1.7 eV on Mn)", "program": "dft", "known_error": "On oxides and halides with a U in our tests, it told rightly whether a magnet has a net moment or is an antiferromagnet in 158 of 184, missed measured ordered moments by 0.3 μB on average, and gave an order to 10 of 11 that really have none. Its competing phases and elements may have used any of our builds. Put on one zero, their energies agreed within 0.13 meV per atom in nine of ten, but about one magnetic run in fifty ended in another state."}, "notes": ["The moments are spins alone, and a site's is that within a sphere whose radius is about 0.4 of its atom's shortest bond.", "A label such as Mn1 counts that element's sites, in the structure's order.", "In our tests on oxides of divalent Mn or Ni, the gap in r²SCAN with a U was mostly too narrow, by up to 1.8 eV."], "caution": "Some of these results are doubtful; see the notes after them.", "structure": {"cell": {"a": 6.669, "b": 11.528, "c": 9.533, "beta": 103.39}, "sites": [["Mn", "4e", 0.029, 0.1311, 0.3203], ["Mn", "4e", 0.266, 0.1175, 0.7463], ["Mn", "4e", 0.3151, 0.6034, 0.4626], ["Mn", "4e", 0.4578, 0.6036, 0.118], ["P", "4e", 0.2063, 0.1732, 0.0741], ["P", "4e", 0.2594, 0.6301, 0.8111], ["O", "4e", 0.0075, 0.1111, 0.0819], ["O", "4e", 0.0404, 0.6694, 0.7419], ["O", "4e", 0.1752, 0.2023, 0.5152], ["O", "4e", 0.2556, 0.5587, 0.2328], ["O", "4e", 0.2688, 0.5089, 0.8868], ["O", "4e", 0.3202, 0.1929, 0.235], ["O", "4e", 0.3359, 0.0984, 0.9926], ["O", "4e", 0.3586, 0.7127, 0.9368], ["O", "4e", 0.3904, 0.6241, 0.6978]], "relaxed_in": "r²SCAN+U (U = 1.7 eV on Mn)", "starting_structure": "a calculated one from the Materials Project"}, "values": {"magnetic_order": "antiferromagnetic", "kind_of_order_is_decided_in_this_method": true, "net_moment_μB_per_formula_unit": 0.0, "site_moments_μB": {"Mn1": [4.1, -4.1], "Mn2": [4.12, -4.12], "Mn3": [4.21, -4.21], "Mn4": [4.03, -4.03], "O2": [0.04, -0.04], "O9": [0.03, -0.03]}, "list_of_orders": [{"order": "the ground state's order (spins opposed in all of the Mn1–Mn3 pairs at 3.15 Å, all of the Mn2–Mn3 pairs at 3.26 Å, all of the Mn2–Mn4 pairs at 3.26 Å, none of the Mn1–Mn4 pairs at 4.50 Å and all of the Mn1–Mn1 pairs at 5.51 Å)", "energy_meV_per_magnetic_atom": -31}, {"order": "spins opposed in all of the Mn1–Mn3 pairs at 3.15 Å, none of the Mn2–Mn3 pairs at 3.26 Å, all of the Mn2–Mn4 pairs at 3.26 Å, all of the Mn1–Mn4 pairs at 4.50 Å and none of the Mn1–Mn1 pairs at 5.51 Å", "energy_meV_per_magnetic_atom": -30}, {"order": "spins opposed in half of the Mn1–Mn3 pairs at 3.15 Å, none of the Mn2–Mn3 pairs at 3.26 Å, all of the Mn2–Mn4 pairs at 3.26 Å, half of the Mn1–Mn4 pairs at 4.50 Å and all of the Mn1–Mn1 pairs at 5.51 Å", "energy_meV_per_magnetic_atom": -30}, {"order": "parallel spins", "energy_meV_per_magnetic_atom": 0}]}, "ground_state": {"method": "r²SCAN+U", "program": "dft", "energy_above_hull_meV_per_atom": 0}, "notes_on_the_results": {"notes": ["By their coarse meshes of k-points, the list's energies can be several meV off.", "Spins are opposed in all of the Mn1–Mn3 pairs at 3.13 Å and in all of the Mn2–Mn4 pairs at 3.22 Å.", "This is the lowest state found from 75 collinear starts. The list's distances and energies, per Mn, are from rougher runs with fewer k-points, on the structure relaxed from parallel spins. With the two compared states relaxed and with the full k-points, this state lies 32 meV per Mn below parallel spins. The list leaves out further states, from −30 up."]}}